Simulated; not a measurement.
{"formula": "Na3Cd3OsO8", "space_group": "R-3m", "property": "plasma frequency and Fermi velocity", "method": {"name": "r²SCAN", "program": "The DFT code and BoltzTraP2 26.3.1", "known_error": "In our tests on 28 metals, its plasma frequencies missed the measured ones by 13% in the median and were mostly too high, most of all in the magnets Fe and FeSn, at 1.7 and 2.6 times the measured."}, "notes": ["BoltzTraP2 interpolated the bands from 288 irreducible k-points. The sums over the Fermi surface are at 300 K, without spin–orbit coupling. The plasma frequency is Drude's, unscreened. All electrons are taken to have one mean free path λ, which isn't calculated. Correlations that make electrons heavier are left out.", "These are the figures of the magnetic order that is given, and can change much with that order.", "The remaining notes are on the crystal's structure and ground state.", "Without a U, r²SCAN can turn an insulating oxide or halide with moments into a metal.", "The magnetic orders were compared without spin–orbit coupling, which is strong on Os, and can change which is lowest.", "r²SCAN can give a metal moments that are too large, or that the real one lacks, and can choose the wrong order."], "caution": "The crystal's structure or ground state is in some doubt; see the notes after the results.", "structure": {"cell": {"a": 6.657, "c": 15.99}, "sites": [["Na", "9d", 0.5, 0, 0.5], ["Cd", "9e", 0.5, 0, 0], ["Os", "3a", 0, 0, 0], ["O", "6c", 0, 0, 0.2664], ["O", "18h", 0.1347, 0.8653, 0.0682]], "relaxed_in": "r²SCAN", "starting_structure": "a calculated one from the Alexandria database"}, "values": {"plasma_frequency_eV": 1.14, "rms_fermi_velocity_1e5_m_per_s": 1.41, "resistivity_times_mean_free_path_1e-16_ohm_m2": 57.1, "lowest_plasma_frequency_eV": 0.42, "highest_plasma_frequency_eV": 1.36, "resistivity_times_mean_free_path_along_best_axis_1e-16_ohm_m2": 40.6, "resistivity_times_mean_free_path_along_worst_axis_1e-16_ohm_m2": 305, "spin_polarisation_of_current_percent": 100}, "ground_state": {"method": "r²SCAN", "program": "dft", "energy_above_hull_meV_per_atom": 44, "magnetic_order": "ferromagnetic"}, "notes_on_the_results": {"notes": ["The plasma frequency is 1.36 eV in the ab plane and 0.42 along c, with a root mean square of 1.14.", "The resistivity times λ is 40.6 × 10⁻¹⁶ Ω m² in the ab plane and 305 along c, with a harmonic mean of 57.1.", "The mean plasma frequency is 1.14 eV for the majority spin and 0.00 eV for the minority spin, which add in squares. In these sums the two spins have 0.34 and 0.00 states per eV and atom. With one relaxation time, the current's spin polarisation is 100%, in favour of the majority spin.", "The remaining notes are on the crystal's structure and ground state.", "The Os ions lie on a symmetry axis and, by a rough count from the net moment, may have their d level partly filled. Uniform strains that split it led to no clearly lower state, but no run started from a Jahn–Teller distortion that alternates from ion to ion. So r²SCAN could have missed a gap that needs such a distortion, or an order of the orbitals or charges.", "The ground state's Fermi level lies about 0.3 eV above a gap of about 0.9 eV, with 1 electron between them for every 15 atoms."]}, "run_times": {"this_property": ["r²SCAN single point with band energies, 5 runs (15 atoms, 8×8×8 k-mesh, spin-polarised): from 13 s (bands at 44 k-points) to 64 s (bands at 288 k-points) on 16 vCPUs, summing to 3.6 min.", "BoltzTraP2, band interpolation and Boltzmann transport, 3 runs (15 atoms, 4 bands): from 2 s (44 irreducible k-points) to 4 s (288 irreducible k-points) on 4 vCPUs (AMD EPYC), summing to 8 s.", "Together these used 59 vCPU-minutes."]}}